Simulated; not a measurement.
{"formula": "Y3PdO", "space_group": "Cmcm", "property": "Bader charges", "method": {"name": "r²SCAN, with Bader's analysis of an all-electron density by linearised augmented plane waves (LAPW), on the structure that was relaxed by PAW", "program": "The DFT code, after a first analysis in the DFT code", "known_error": "LAPW is used since a first analysis by PAW showed a very flat density between the atoms. There a small change of the density can create, remove or multiply the electrons outside the atoms, and the DFT code warns that even a small error or strain can change an atom's charge by over 1 e. We give no figure for LAPW's own error, and these values are for one functional, one volume and one k-mesh, and for its default basis. A larger basis can still change or remove a faint maximum."}, "notes": ["Sites are numbered by element in the order of the structure's list, and are given only where an element's atoms differ by 0.05 e or more.", "A Bader charge is not an oxidation state: in a salt it's usually smaller, and in an alloy it also counts how the atoms share the space.", "Our own script averages the atoms' charges, and gives any maximum of the density on a bond between two like atoms of a non-metal or metalloid to those atoms.", "Electrons between the atoms, as in an electride, count as an atom's unless the density has a maximum there."], "caution": "The crystal's structure or ground state is in some doubt; see the notes after the results.", "values": {"mean_charges_e": {"Y": 1.4, "Pd": -2.48, "O": -1.57}, "charges_of_unlike_sites_e": {"Y1": 1.32, "Y2": 1.44}, "mean_basin_volumes_Å3": {"Y": 17.9, "Pd": 35.0, "O": 14.1}, "electrons_outside_the_atoms_per_formula_unit": 0.15}, "structure": {"cell": {"a": 3.655, "b": 12.256, "c": 9.282}, "sites": [["Y", "4c", 0, 0.0625, 0.25], ["Y", "8f", 0, 0.3713, 0.0635], ["Pd", "4c", 0, 0.752, 0.25], ["O", "4a", 0, 0, 0]], "relaxed_in": "r²SCAN", "starting_structure": "a calculated one from the Alexandria database"}, "ground_state": {"method": "r²SCAN", "program": "dft", "energy_above_hull_meV_per_atom": 59, "magnetic_order": "none", "kind_of_order_is_decided_in_this_method": false}, "notes_on_the_results": {"notes": ["The density has maxima away from the nuclei, whose 0.15 electrons per formula unit belong to no atom.", "Those maxima are faint: on the way to a nearby nucleus the density falls by at most 0.24%. The charges of a formula unit's atoms add up to the electrons outside the atoms, and so depend on them too.", "No other run in this record confirms LAPW's figures.", "The remaining notes are on the crystal's structure and ground state.", "The magnetic order is undecided, since the lowest states are too close to rank with confidence."]}, "run_times": {"this_property": ["r²SCAN single point with Bader charges (10 atoms, 432 k-points): 38 s on 4 vCPUs (AMD EPYC).", "r²SCAN all-electron LAPW single point with Bader charges (10 atoms, 432 k-points): 3.6 min on 4 vCPUs (Intel Xeon).", "Together these used 17 vCPU-minutes."]}}